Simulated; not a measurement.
{"fragment": "CH3C(CH2)NH2", "formula": "C3H7N", "face": "θ-CuAl₂(101)", "about": "Part of a network of reactions for the thermal atomic layer deposition of CuAl2 on itself. The slab was cut from the crystal at rev-vdW-DF2's lattice (a = 6.044, c = 4.870 Å), and is 6.3 Å thick, with its lowest 42% of atoms held and Al and Cu outermost. In rev-vdW-DF2 its surface energy is 20% above that of the lowest face that was tried, (001), at chemical potentials midway between those of the film's equilibria with its two neighbouring solids. In rev-vdW-DF2's tests of this slab with Cl, CO and an adatom, a finer k-mesh than the energies' moved an energy of adsorption by up to 0.03 eV (2.5%), a wider cell (where the site was the same) by 0.01 eV (1.1%), and more held layers by 0.11 eV (10.4%), where the percentages are of those energies' mean size. By rev-vdW-DF2's static energies this ending would take up more Al even at the film's Al-poor limit, so a lone fragment here binds to a face that would probably be partly covered. The film is taken to be this form of the crystal, though it may grow in another, or be amorphous.", "method": "Plane-wave PAW DFT. rev-vdW-DF2 made the structures and vibrations, from starts that learned potentials proposed, and r²SCAN+rVV10, optB88-vdW and RPBE are single points on those structures. optB88-vdW is close kin to rev-vdW-DF2, so their agreement shows little, and RPBE has no dispersion, so it binds large fragments too weakly. A star marks what is adsorbed. Each fragment is alone in its cell on a clean face, where a film that grows is crowded and rough. Energies are electronic, with no zero-point energy unless they say so. The slab is Al48Cu24, with its lowest 30 atoms held, in a cell of 1.41 nm² by 22.5 Å, with a dipole correction. Its k-mesh is 2×2 shifted for structures and 3×3 shifted for energies, which are extrapolated from a Gaussian smearing of 0.2 eV. Each energy had a search for lower electronic states. rev-vdW-DF2's also tested for a magnet, and the other methods have spin only where it found one. Free molecules and solids were relaxed in rev-vdW-DF2 too, in cells and meshes of their own, and each method has one cutoff for them and the slab. Atoms count as bonded within 1.22 times the sum of their covalent radii plus 0.1 Å, and hollows of different stacking aren't told apart. Wavenumbers are with the slab held still, so by the reduced mass the stretch of a bond to one of its atoms is too low, by up to about half where that atom is much the lighter.", "search": "The learned potential PET-MAD relaxed 112 starts, which were made by docking it at random sites. It then tried 64 changes to the lowest. Another learned potential relaxed 144 more starts. DFT relaxed 5 of the proposed structures.", "known_errors": ["Against 9 binding energies of H, O and small molecules on Ru, Rh and Ir, derived from measurements, the mean absolute error was 0.33 eV (29% of the mean size) in rev-vdW-DF2, 0.49 (43%) in r²SCAN+rVV10, 0.33 (29%) in optB88-vdW and 0.29 (25%) in RPBE. In rev-vdW-DF2, all of them were too strong. RPBE's error is mostly that of NH₃ and two alkanes, which it binds too weakly or not at all. In rev-vdW-DF2, 7 differences between them of over 0.2 eV (0.61 on average) were 25% off, and 100% had the right sign. So rev-vdW-DF2 missed our pass mark (0.2 eV and 25%, with differences under 50% off and 85% right in sign). Trends between faces are barely tested. No measured case had a halogen, a precursor or a large ligand, or was on Mo or a compound.", "A random 75 early fragments were searched again, about three times as hard and from another seed. In rev-vdW-DF2 that found a state over 0.1 eV lower (3% of a mean formation energy) in 6 of them, by at most 0.8 eV. The larger ones among them had had about 50 to 65 starts on PET-MAD, where later ones have 112."], "adsorption_energy_eV": {"reaction": "CH3C(CH2)NH2(g) → CH3C(CH2)NH2*", "rev-vdW-DF2": -0.96, "r²SCAN+rVV10": -1.19, "optB88-vdW": -0.98, "RPBE": -0.23, "range": "0.96 eV, 114% of their mean size (0.23 eV without RPBE)", "signs": "agree"}, "formation_energy_eV": {"reaction": "3 CH4(g) + NH3(g) → CH3C(CH2)NH2* + 4 H2(g)", "rev-vdW-DF2": 2.28, "r²SCAN+rVV10": 2.45, "optB88-vdW": 2.23, "RPBE": 3.41, "range": "1.18 eV, 46% of their mean size (0.22 eV without RPBE)", "signs": "agree"}, "desorption": {"about": "Whole, by detailed balance with an ideal gas, assuming that every collision sticks with no barrier, on 15 sites a nm². It may react sooner. The adsorbate's atoms vibrate harmonically on a rigid slab, with imaginary modes and those under 50 cm⁻¹ raised to that, which understates the entropy of what is loosely bound.", "°C": [200, 300, 400], "rev-vdW-DF2_zero_point_change_on_adsorbing_eV": 0.04, "free_energy_of_adsorption_at_10_Pa_eV": {"rev-vdW-DF2": [0.3, 0.55, 0.8], "r²SCAN+rVV10": [0.07, 0.32, 0.57], "optB88-vdW": [0.28, 0.53, 0.78]}, "log10_rate_constant_per_s": {"rev-vdW-DF2": [7.3, 8.9, 10.0], "r²SCAN+rVV10": [4.8, 6.8, 8.2], "optB88-vdW": [7.0, 8.7, 9.8], "range": [2.5, 2.1, 1.8]}, "unbound_at_this_structure_or_too_weakly_bound_for_a_rate_in": ["RPBE"]}, "in_rev-vdW-DF2": {"bonded": "C to 1 Al", "bonds_to_the_slab_Å": {"C1–Al(s)": [2.19]}, "own_bonds_Å": {"C1–C4": 1.41, "C4–C5": 1.49, "C4–N9": 1.34}, "bader_charge_e": -0.07, "bader_charges_e": {"C1": -0.45, "C4": 0.52, "C5": 0.01, "N9": -1.14}, "work_function_eV": {"clean": 4.6, "with_it": 3.79}, "largest_move_of_a_slab_atom_Å": 0.14, "wavenumbers_cm-1": "47 54 80 107 122 135 281 404 453 504 550 607 726 845 864 978 1008 1047 1062 1346 1374 1399 1419 1445 1499 1606 2929 2992 3004 3014 3085 3322 3463", "poses_and_their_eV_above_it_on_the_structures_mesh": [["C to 1 Al", 0.0], ["C to 1 Al", 0.03], ["N to 1 Al", 0.12], ["C to 1 Al; C to 1 Cu; N to 1 Al", 0.23]], "structure_Å": "C1 0.00 0.00 2.11; H2 1.02 -0.40 2.12; H3 -0.08 1.03 2.47; C4 -1.04 -0.87 2.52; C5 -2.35 -0.33 2.98; H6 -2.33 -0.19 4.08; H7 -2.55 0.65 2.52; H8 -3.18 -1.01 2.74; N9 -0.89 -2.19 2.49; H10 -1.71 -2.80 2.53; H11 -0.06 -2.60 2.06; Al(s) -0.40 0.32 -0.02"}, "run_times": ["a search for a fragment's poses with the learned potential PET-MAD (83 atoms): 608 s on 16 vCPUs (Intel Xeon).", "relaxations with a learned potential, and not DFT (83 atoms): 19 s on one shared H100.", "rev-vdW-DF2 relaxation of a slab, 6 runs (72 to 83 atoms): 53 to 363 s each on 16 vCPUs (Intel Xeon).", "rev-vdW-DF2 single point on a slab, with a search for lower electronic states, 3 runs (72 to 83 atoms): 18 to 304 s each on 16 vCPUs (AMD EPYC, Intel Xeon).", "r²SCAN+rVV10 single point on a slab, with a search for lower electronic states, 2 runs (72 to 83 atoms): 111 to 152 s each on 16 vCPUs (AMD EPYC, Intel Xeon).", "optB88-vdW single point on a slab, with a search for lower electronic states, 2 runs (72 to 83 atoms): 28 to 45 s each on 16 vCPUs (AMD EPYC).", "RPBE single point on a slab, with a search for lower electronic states, 2 runs (72 to 83 atoms): 21 to 36 s each on 16 vCPUs (AMD EPYC).", "rev-vdW-DF2 force constants of an adsorbate by finite differences in the DFT code, 2 runs (83 atoms): 641 to 1,085 s each on 16 vCPUs (AMD EPYC, Intel Xeon)."]}